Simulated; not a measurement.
{"formula": "NaInTeS", "space_group": "Cc", "property": "spin–orbit splittings at the band edges", "method": {"name": "r²SCAN with spin–orbit coupling", "program": "dft", "known_error": "In our tests on 11 semiconductors with no atom heavier than tellurium, r²SCAN's split-off energies were typically 5% under the measured ones (in Carrier and Wei, arXiv:cond-mat/0403409), while its gaps are usually too narrow, and its spin splittings have had only one test against measurement (Sakano et al., arXiv:1205.3005)."}, "notes": ["The bands, and so the gap, were made self-consistent with spin–orbit coupling, with no atom moved.", "Coordinates of k are in the reciprocal axes of the conventional cell.", "The remaining notes are on the crystal's structure and ground state.", "The gap in r²SCAN+rVV10 is typically 20 to 30% too narrow, by our tests."], "caution": "Some of these results are doubtful; see the notes after them.", "values": {"r²SCAN_gap_without_the_coupling_eV": 2.07, "r²SCAN_gap_with_the_coupling_eV": 1.99, "valence_top_at": "near k = (0.03, 0, 0)", "conduction_bottom_at": "near k = (0, 0, 0.01)", "valence_spin_splitting_meV": 15, "valence_spin_splitting_coefficient_α_eV_Å": 0.38, "conduction_spin_splitting_meV": 8, "conduction_spin_splitting_coefficient_α_eV_Å": 0.36}, "structure": {"cell": {"a": 9.475, "b": 10.369, "c": 6.543, "beta": 131.59}, "sites": [["Na", "4a", 0, 0.1457, 0], ["In", "4a", 0.0194, 0.389, 0.4458], ["Te", "4a", 0.1368, 0.1413, 0.6653], ["S", "4a", 0.1158, 0.3997, 0.1749]], "relaxed_in": "r²SCAN+rVV10", "starting_structure": "a calculated one from the Open Quantum Materials Database"}, "ground_state": {"method": "r²SCAN+rVV10", "program": "dft", "energy_above_hull_meV_per_atom": 50, "magnetic_order": "none"}, "notes_on_the_results": {"notes": ["Without the coupling, the valence edge at Γ has three levels within 531 meV. With it, the second pair of levels there lies 381 meV lower than the first, and the third 801 meV lower. The closest fit to one threefold level has a split-off energy of 497 meV. That doesn't count as a value, since levels so far apart may be unrelated, and fit by chance.", "Without the coupling, the conduction edge isn't a threefold level that lies clear of the other bands, so it gets no split-off energy.", "Spins at the valence edge: the band's two branches lie 15 meV apart. The edge lies 0.025 Å⁻¹ from Γ, where time reversal makes them meet, and 4.6 meV higher than the band there. Near Γ they part by 2αk, with a linear coefficient α of 0.38 eV Å roughly along [1 0 2], 0.25 along [0 1 0], and next to nothing at right angles to both. The spins mix Rashba's pattern with Dresselhaus's. Their component along any one axis makes up at most 72% of their squared length, with each direction of k weighted by its splitting squared. But the spin–orbit field that splits the branches keeps less to one axis than the spins do, since they follow it more fully along some axes than along others. The field's share, which is the largest α² over the sum of α² along α's three principal axes, is 69%, and counts as the overall share. Rashba's pattern makes up 50% of the spins' squared length, with the same weights.", "Spins at the conduction edge: the band's two branches lie 8.2 meV apart. The edge lies 0.012 Å⁻¹ from Γ, where time reversal makes them meet, and 2.1 meV lower than the band there. Near Γ they part by 2αk, with a linear coefficient α of 0.36 eV Å along [1 0 3], 0.22 along [0 1 0], and next to nothing at right angles to both. The spins circle round the point at right angles to k, in Rashba's pattern. Their component along any one axis makes up at most 72% of their squared length, with each direction of k weighted by its splitting squared. Rashba's pattern makes up 95% of the spins' squared length, with the same weights.", "The remaining notes are on the crystal's structure and ground state.", "The crystal's relaxation moved far from the starting structure."]}, "run_times": {"this_property": ["r²SCAN single point, 2 runs (8 atoms): 11 s (168 k-points) and 16 s (48 k-points) on 4 vCPUs.", "r²SCAN single point with band energies, 2 runs (8 atoms, 48 k-points): 6 s (bands at 5 k-points) and 16 s (bands at 92 k-points) on 4 vCPUs (AMD EPYC).", "r²SCAN+SOC single point with band energies (8 atoms, 48 k-points, with a search for the band edges over many further k-points): 26 s on 16 vCPUs (AMD EPYC).", "Together these used 10 vCPU-minutes."]}}